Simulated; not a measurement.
{"formula": "NbMnGaC", "space_group": "P-3m1", "property": "magnetic moments under pressure", "method": {"name": "r²SCAN, from cells of slightly less and more volume with the shape and atoms relaxed, at 0 K", "program": "dft", "known_error": "In our tests of r²SCAN on three strongly magnetic metals, the net moment's fall with pressure was within 12% of the measured one in two of them, but three times too small in YFe₂, and in 29 crystals whose d ln m/d ln V was 1 or more, another meta-GGA found no magnetic order in half, and typically differed by a factor of two in the rest."}, "notes": ["The remaining notes are on the crystal's structure and ground state.", "r²SCAN can give a metal moments that are too large, or that the real one lacks, and can choose the wrong order."], "values": {"log_moment_slope_with_log_volume": 1.05, "hydrostatic_bulk_modulus_GPa": 165}, "structure": {"cell": {"a": 3.04, "c": 13.009}, "sites": [["Nb", "2d", "1/3", "2/3", 0.0974], ["Mn", "2d", "1/3", "2/3", 0.4235], ["Ga", "2d", "1/3", "2/3", 0.7327], ["C", "1a", 0, 0, 0], ["C", "1b", 0, 0, 0.5]], "relaxed_in": "r²SCAN", "starting_structure": "a calculated one from the Open Quantum Materials Database"}, "ground_state": {"method": "r²SCAN", "program": "dft", "energy_above_hull_meV_per_atom": 85, "magnetic_order": "ferromagnetic"}, "notes_on_the_results": {"notes": ["With 2% less and more volume (steps of 0.02 in ln V), and the shape and atoms relaxed, in the same magnetic order, the pressure changes by +3.47 and −3.15 GPa, which is a bulk modulus of 165 GPa. Each 1% of volume changes a by 0.32% and c by 0.36%.", "The integral of the spin density's size, which is 0.78 μB per atom, changes by −2.05% when squeezed and by +2.13% when stretched, so d ln m/d ln V is 1.05. The net moment changes by −0.034 and +0.032 μB per formula unit."]}, "run_times": {"this_property": ["r²SCAN relaxation in a fixed cell, 5 runs (8 atoms, 972 k-points, spin-polarised): from 13 s (3 steps) to 20 s (4 steps) on 16 vCPUs (AMD EPYC), summing to 78 s."]}}